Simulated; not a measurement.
{"formula": "K2EuBr4", "space_group": "Pbam", "property": "refractive index and optical absorption", "method": {"name": "r²SCAN+rVV10 by independent particles, moved to HSE06's gap, without excitons, local fields, phonons or spin–orbit coupling", "program": "dft", "known_error": "We have no test on magnets, and in our tests on 54 other crystals with direct gaps over 1.2 eV, it missed the refractive index measured below the gap by 3% on average."}, "notes": ["The onsets share the error of HSE06's gap. In our tests on three rock-salt chalcogenides of divalent europium, HSE06's gap was 1 to 1.5 eV narrower than the measured one, and we have no test on its other compounds.", "The remaining notes are on the crystal's structure and ground state.", "r²SCAN can make the volume of a compound of divalent Eu 5% too small.", "r²SCAN puts europium's filled 4f states too high, so the real gap may be much wider than r²SCAN's.", "r²SCAN+rVV10 can choose the wrong magnetic order, or give one to a crystal that really has none."], "caution": "Some of these results are doubtful; see the notes after them.", "structure": {"cell": {"a": 8.111, "b": 13.226, "c": 4.579}, "sites": [["K", "4g", 0.0849, 0.3174, 0], ["Eu", "2b", 0, 0, 0.5], ["Br", "4g", 0.2356, 0.0486, 0], ["Br", "4h", 0.1357, 0.7912, 0.5]], "relaxed_in": "r²SCAN+rVV10", "starting_structure": "a guess, made by putting other elements into another crystal's structure, and relaxing or resizing it with learned potentials"}, "values": {"refractive_index_at_long_wavelengths": 1.65, "electronic_permittivity": 2.72, "refractive_index_at_589_nm": 1.68, "refractive_index_at_589_nm_by_polarisation": {"along a": 1.67, "along b": 1.67, "along c": 1.69}, "birefringence_at_long_wavelengths": 0.019, "birefringence_at_589_nm": 0.026, "abbe_number": 31, "onset_of_direct_absorption_at_1_per_μm_eV": 3.58, "onset_above_band_gap_eV": 0.35, "onset_of_direct_absorption_at_10_per_μm_eV": 4.28, "direct_absorption_at_589_nm_per_μm": 0, "efficiency_of_an_ideal_solar_cell_0.5_μm_thick_by_direct_absorption_percent": 1.4}, "ground_state": {"method": "r²SCAN+rVV10", "program": "dft", "energy_above_hull_meV_per_atom": 16, "magnetic_order": "ferromagnetic", "kind_of_order_is_decided_in_this_method": false}, "notes_on_the_results": {"notes": ["Every transition is moved up by 2.10 eV, which makes the least direct gap 3.23 eV, as in HSE06. That is also its band gap.", "The transition across r²SCAN+rVV10's least direct gap, at Γ, is weak: its Kane energy 2|p|²/m is 0.10 eV, as a mean over polarisations (0.03 along a, 0.05 along b and 0.21 along c). That is summed over the 6 transitions within about 0.03 eV of the lowest. No transition at that point up to 3.0 eV higher has a mean Kane energy of 1 eV.", "Direct absorption that is under 1 per μm, but can still matter in a thick piece, begins at the least direct gap of 3.23 eV.", "Some polarisation reaches 1 per μm at 3.38 eV, and at 3.78 eV all of them do, a spread of 0.39 eV. By axis, it is first reached at 3.74 eV along a, 3.78 eV along b and 3.38 eV along c.", "Up to 10 eV, the mean ε₂, smoothed by 0.1 eV, has peaks of 0.67 at 4.3 eV and 0.45 at 4.8 eV.", "The shift exceeds the gap that it corrects, so the strength of the absorption near the edge is uncertain. Where that absorption is strong, the index is uncertain too, even at long wavelengths. In a magnet one shift for all transitions is crude, and those within an ion's own shell, which colour many such crystals, are missing. r²SCAN+rVV10 misplaces the f levels of Eu, so the transitions from or to them are unreliable.", "The remaining notes are on the crystal's structure and ground state.", "The magnetic order is undecided, since the lowest states are too close to rank with confidence.", "The gap depends on the order: in r²SCAN+rVV10 and on the same k-points, another state, with opposed spins and no net moment, has a gap that is 0.08 eV wider."]}, "run_times": {"this_property": ["HSE06 single point with band energies (14 atoms, 20 k-points, bands at 7 k-points, spin-polarised): 60 s on 16 vCPUs (Intel Xeon).", "r²SCAN+rVV10 single point with independent-particle optics (14 atoms, 96 k-points, 178 bands, k·p interpolation between the k-points, spin-polarised): 97 s on 16 vCPUs (Intel Xeon).", "r²SCAN+rVV10 single point with independent-particle optics (14 atoms, 96 k-points, 1 k-point for the optics, 48 empty bands, spin-polarised): 80 s on 16 vCPUs (Intel Xeon).", "Together these used 63 vCPU-minutes."]}}